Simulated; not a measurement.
{"material": "amorphous As₃₂Se₆₈", "nominal_atomic_percent": {"As": 32.0, "Se": 68.0}, "how_its_cells_were_made": "A learned potential (a NEP) cooled 6 melts of about 100 atoms (starting temperature 1200 K) at 0.7 K/ps, under 0.3 GPa, and another, PET-MAD, annealed them. VASP, in r²SCAN+rVV10 without spin, then relaxed each glass's atoms and volume at 0 K. The melts were cooled under a load, which was chosen to bring six trial glasses near their measured densities. So fast a quench leaves more disorder than a real glass has, and the composition may really crystallise or unmix.", "cell": "Number 2 of 6. One cell's values scatter about the glass's.", "atoms_in_the_cell": {"As": 32, "Se": 68}, "structure": {"method": "A learned potential's quench, last relaxed in r²SCAN+rVV10 by our DFT code.", "cubic_cell_side_angstrom": 14.354, "positions_angstrom": {"As": [[14.0, 13.45, 0.36], [3.5, 8.24, 7.97], [10.67, 5.5, 6.97], [7.55, 8.54, 4.78], [8.45, 10.86, 11.49], [0.35, 10.0, 9.4], [1.4, 13.09, 11.11], [11.8, 5.0, 12.14], [5.72, 11.22, 2.37], [5.47, 1.28, 11.6], [3.16, 2.76, 13.52], [9.81, 5.93, 3.32], [4.42, 0.03, 6.44], [3.68, 11.23, 8.44], [8.04, 2.65, 3.0], [9.18, 6.69, 14.33], [2.88, 2.22, 4.05], [12.84, 1.03, 10.5], [5.1, 6.09, 5.39], [9.52, 12.98, 4.11], [1.51, 8.84, 5.24], [8.05, 11.31, 7.01], [14.3, 11.28, 3.55], [10.77, 10.21, 13.97], [13.8, 0.49, 3.64], [6.44, 0.15, 0.49], [4.22, 9.94, 13.59], [5.75, 5.54, 9.01], [8.18, 3.42, 10.97], [11.41, 3.45, 0.94], [1.1, 8.77, 0.62], [10.23, 1.56, 6.53]], "Se": [[3.91, 3.06, 6.04], [6.95, 5.68, 6.89], [13.37, 0.03, 8.36], [13.5, 6.19, 10.9], [13.7, 4.69, 9.07], [2.23, 0.32, 7.59], [11.79, 13.35, 1.35], [2.26, 10.63, 3.81], [0.35, 7.0, 2.09], [5.7, 3.21, 2.88], [10.39, 0.72, 10.14], [10.76, 7.43, 1.69], [5.43, 3.28, 12.97], [8.51, 0.8, 1.54], [2.81, 7.97, 13.44], [6.6, 2.14, 9.67], [1.44, 7.86, 9.18], [2.93, 4.47, 0.9], [10.56, 3.67, 5.38], [2.71, 11.62, 0.21], [7.75, 9.06, 12.61], [7.47, 6.62, 3.29], [6.82, 12.11, 0.42], [13.53, 8.18, 13.63], [12.98, 4.94, 14.25], [5.1, 5.07, 1.45], [4.98, 9.15, 1.36], [1.62, 1.85, 10.64], [5.18, 8.56, 5.13], [4.55, 11.94, 6.33], [10.28, 9.87, 9.83], [12.86, 10.26, 12.77], [1.37, 11.38, 7.71], [13.66, 12.95, 5.18], [12.61, 1.84, 7.09], [7.24, 1.5, 5.08], [5.29, 7.85, 9.56], [7.81, 5.71, 10.29], [1.63, 10.71, 11.34], [10.19, 12.19, 6.32], [2.73, 13.49, 13.14], [11.6, 1.72, 13.62], [9.22, 4.26, 0.19], [13.33, 13.27, 11.61], [13.86, 1.47, 14.31], [7.93, 12.98, 8.75], [11.46, 11.07, 1.77], [6.27, 12.15, 10.23], [2.66, 2.51, 8.27], [10.62, 0.75, 4.27], [7.43, 0.33, 12.66], [10.1, 2.99, 9.54], [1.81, 3.85, 11.85], [13.56, 9.43, 4.96], [0.69, 2.08, 4.99], [13.06, 5.89, 7.18], [1.86, 6.84, 3.85], [10.5, 7.03, 12.34], [7.18, 13.62, 4.48], [7.86, 10.39, 3.24], [8.7, 9.26, 8.11], [3.24, 6.05, 6.97], [3.64, 14.27, 4.18], [1.18, 13.89, 2.25], [10.74, 7.15, 5.18], [11.59, 11.55, 9.13], [4.21, 13.27, 9.62], [10.0, 12.18, 12.84]]}}, "density": {"method": "The volume that VASP's r²SCAN+rVV10 gave after the learned potential's quench.", "known_error": "It was about 4% under the measured density in 32 chalcogenide glasses and films.", "g_per_cm3": 4.36}, "thermal_conductivity": {"method": "Calculated by the harmonic theory of Allen and Feldman, in r²SCAN+rVV10 without spin, by our plane-wave PAW DFT code. That relaxed the cell's atoms again at its volume, to 0.003 eV/Å, and found its force constants by perturbation theory, at 300 eV and Γ. They were interpolated to 4×4×4 wavevectors. The long-ranged forces of the Born charges are left out in this cell, where the filled and empty levels at that k-point, which may be a defect's, lie within 0.5 eV, and the levels there are smeared by 0.05 eV. A mode's diffusivity sums its couplings to the others by the heat flux, and we gave that sum's delta function a Gaussian's standard deviation of 0.36 meV, which is four spacings of the lower half of the modes. The modes have Bose–Einstein statistics, and the structure is frozen at every temperature. Anharmonicity, the long free paths of sound waves, any electrons' heat and a film's interfaces are left out.", "known_error": "It usually reads low, and it failed its check on changes. For about 35 chalcogenide glasses and films at room temperature, it gave a median of about 0.75 of the measured value, and 0.6 to 1.15 for eight in ten. Most bulk selenides read about 0.7, as did Ge₂Sb₂Te₅, the best-measured film, while one laboratory's films and two Te-rich glasses mostly read high. It followed the changes among bulk Ge–Ga–Se glasses, but among like tellurides it did worse than assuming none. Other temperatures are unchecked, and many such glasses soften or crystallise below 600 K.", "at_300_k_w_per_m_k": 0.142, "along_x_y_and_z_at_300_k_w_per_m_k": [0.136, 0.131, 0.159], "by_temperature_w_per_m_k": {"100 K": 0.129, "150 K": 0.136, "200 K": 0.14, "250 K": 0.141, "300 K": 0.142, "400 K": 0.143, "500 K": 0.144, "600 K": 0.144}}, "run_times": ["r²SCAN+rVV10 relaxation, perturbation theory and Allen–Feldman sums in our DFT code (100 atoms): 905 s on 16 vCPUs (AMD EPYC)."]}